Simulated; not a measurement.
{"formula": "InTaF6", "space_group": "R-3m", "property": "Bader charges", "method": {"name": "r²SCAN, with Bader's analysis of the density", "program": "our DFT code", "known_error": "In our tests on over 100 crystals, our DFT code's and VASP's mean charges of an element differed by 0.01 e in the median, and by about 0.3 e at most, in perchlorates, where our DFT code's match a calculation with all the electrons."}, "notes": ["A Bader charge is not an oxidation state: in a salt it's usually smaller, and in an alloy it also counts how the atoms share the space.", "Our own script averages the atoms' charges, and gives any maximum of the density on a bond between two like atoms of a non-metal or metalloid to those atoms.", "The values leave out spin–orbit coupling.", "The remaining notes are on the crystal's structure and ground state.", "The gap of a halide in r²SCAN is typically 25 to 35% too narrow, by our tests.", "With spin–orbit coupling a gap in r²SCAN is usually too narrow, so it needn't be nearer the real one than the gap without."], "structure": {"cell": {"a": 7.703, "c": 7.903}, "sites": [["In", "3a", 0, 0, 0], ["Ta", "3b", 0, 0, 0.5], ["F", "18h", 0.1157, 0.8843, 0.6419]], "relaxed_in": "r²SCAN", "starting_structure": "a calculated one from the Alexandria database"}, "values": {"mean_charges_e": {"In": 1.0, "Ta": 3.28, "F": -0.71}, "mean_basin_volumes_Å3": {"In": 28.4, "Ta": 8.7, "F": 16.4}}, "ground_state": {"method": "r²SCAN", "program": "our DFT code", "energy_above_hull_meV_per_atom": 6, "magnetic_order": "none"}, "notes_on_the_results": {"notes": ["The remaining notes are on the crystal's structure and ground state.", "The crystal lies 6 meV per atom above another structure of this formula, one built by analogy with a form of InTaCl₆, in space group P1."]}, "run_times": {"this_property": ["Our DFT code, r²SCAN single point with Bader charges (8 atoms, 7×7×7 k-mesh): 10 s on 4 vCPUs (AMD EPYC)."]}}